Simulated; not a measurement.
{"step": "MoBr* → Mo* + Br*", "covered_by": "Si*, 20 in the cell, or 14.8 a nm²", "face": "Mo₃Si(110)", "about": "Part of a network of reactions for the thermal atomic layer deposition of Mo3Si on itself. The slab was cut from the crystal at rev-vdW-DF2's lattice (a = 4.891 Å), and is 6.7 Å thick, with its lowest 44% of atoms held and Si outermost. In rev-vdW-DF2 it had the lowest surface energy of 15 endings of 5 low-index faces that aren't polar, each in its smallest cell, at chemical potentials midway between those of the film's equilibria with its two neighbouring solids. In rev-vdW-DF2's tests of this slab with Cl, CO and an adatom, a finer k-mesh than the energies' moved an energy of adsorption by up to 0.008 eV (0.5%), a wider cell (where the site was the same) by 0.005 eV (0.3%), and more held layers by 0.05 eV (3.1%), where the percentages are of those energies' mean size.", "method": "Plane-wave PAW DFT in our DFT code. rev-vdW-DF2 made the structures and vibrations, from starts that learned potentials proposed, and r²SCAN+rVV10, optB88-vdW and RPBE are single points on those structures. optB88-vdW is close kin to rev-vdW-DF2, so their agreement shows little. RPBE has no dispersion, so it binds large fragments too weakly, to the slab and to each other. A star marks what is adsorbed. Energies are electronic, with no zero-point energy unless they say so. PET-MAD ran with D3 dispersion. The slab is Mo48Si24, with its lowest 32 atoms held, in a cell of 1.35 nm² by 25 Å, with a dipole correction. Its k-mesh is 2×2 shifted for structures and 3×3 shifted for energies, which are extrapolated from a Gaussian smearing of 0.2 eV. Each energy had a search for lower electronic states. rev-vdW-DF2's also tested for a magnet, and the other methods have spin only where it found one. In a bond or a structure the slab's atoms are marked (s) and the layer's (l), and z is from the slab's highest atom under the layer alone. Atoms count as bonded within 1.22 times the sum of their covalent radii plus 0.1 Å, and hollows of different stacking aren't told apart. Wavenumbers are with the slab held still, so by the reduced mass the stretch of a bond to one of its atoms is too low, by up to about half where that atom is much the lighter. The layer is held still too, so the stretch of a heavy atom's bond to one of its light atoms can be several times too low. The layer serves as the surface. Its atoms stay near their places in the lowest arrangement found in which all touch the slab, and none of the slab's moves by over about 1.8 Å. Each energy is taken against that layer alone. Whatever the equation names is added to the whole layer. Whether such a layer would form, or last at a process's temperature, isn't tested here. Each reactant and product is at its lowest found, in a cell of its own with the whole layer.", "the_layer_alone_in_rev-vdW-DF2": {"copies_by_their_bonds": {"Si to 3 Mo and 2 Si": 8, "Si to 2 Mo and 1 Si": 4, "Si to 1 Mo and 1 Si": 4, "Si to 2 Mo and 2 Si": 2, "Si to 1 Mo": 2}, "contacts_of_bonding_length_between_copies": {"Si–Si": 27}}, "search": "The learned potential PET-MAD began 18 scans and 40 guesses with the bonds half made, and refined the lowest. DFT tried 3 of its lowest paths, and a lower one may exist. Moves between sites are taken to be faster than the step.", "known_errors": ["Against 15 barriers of small molecules on Ru, Rh, Ir and NiAl, derived from measurements (three are those of functionals that match molecular beams, one of them RPBE), the mean absolute error was 0.41 eV (46% of the mean size) in rev-vdW-DF2, 0.50 (55%) in r²SCAN+rVV10, 0.35 (39%) in optB88-vdW and 0.16 (18%) in RPBE. On average rev-vdW-DF2 put the 7 from the gas 0.56 eV (77%) too low, the 5 splittings on the surface 0.29 eV (31%) too low and the 3 recombinations 0.28 eV (22%) too high. In rev-vdW-DF2, 29 differences between them of over 0.2 eV (0.87 on average) were 58% off, and 86% had the right sign. So rev-vdW-DF2 missed our pass mark (0.2 eV and 25%, with differences under 50% off and 85% right in sign). RPBE met it. Trends between faces are barely tested. No measured case had a halogen, a precursor or a large ligand, or was on Mo or a silicide.", "In all 26 whole reactions that were checked against tabulated enthalpies (of metal halides, carbonyls and RuO₄), all four methods put the way from the gaseous precursor to the film too far uphill, by a mean 1.6 to 1.9 eV a molecule (47% to 57% of the mean size). Their spread doesn't show this error, and how it's shared among the steps is unknown.", "That check is of clean faces. Among spectators only two values were checked, water's binding among O on Ru and CO's barrier to burning among O on Rh (with 0.44 of a layer, against the measured 0.5), and the mean absolute error was 0.18 eV (20% of the mean size) in rev-vdW-DF2, 0.33 (37%) in r²SCAN+rVV10, 0.18 (21%) in optB88-vdW and 0.27 (30%) in RPBE. These are too few for a pass.", "A lower arrangement may exist. A fragment that is no step's reactant has seldom had such a start.", "Of 161 random states and tops on covered faces, a search twice as long from another seed found one lower by over 0.1 eV for 29 (18%), by 1.12 eV at most, and only a higher one for 25. It found one for 1 of the 2 that had none.", "In 14 random cases with no spin in the narrower cells, VASP's r²SCAN+rVV10 gave the saddles' heights over their two ends within 0.008 eV of this program's on average (1.0% of their mean size), and 0.04 eV at worst."], "outcome": "The top is a saddle that was converged on DFT's forces, with a negative curvature along its mode. DFT relaxations from its two sides gave the structures before and after it. Those could stop at 0.05 eV/Å, so either may be a shelf and no true minimum.", "top_above_the_reactants_eV": {"covered": {"rev-vdW-DF2": 0.77, "r²SCAN+rVV10": 0.75, "optB88-vdW": 0.8, "RPBE": 0.64, "range": "0.16 eV, 22% of their mean size (0.05 eV without RPBE)"}, "clean": {"rev-vdW-DF2": 0.85, "r²SCAN+rVV10": 0.96, "optB88-vdW": 0.86, "RPBE": 1.03}}, "top_above_the_products_eV": {"covered": {"rev-vdW-DF2": -0.06, "r²SCAN+rVV10": -0.17, "optB88-vdW": 0.15, "RPBE": 0.01, "range": "0.32 eV, of values near zero (0.32 eV without RPBE)"}, "clean": {"rev-vdW-DF2": 0.0, "r²SCAN+rVV10": 0.02, "optB88-vdW": -0.01, "RPBE": 0.03}}, "reaction_energy_eV": {"covered": {"rev-vdW-DF2": 0.83, "r²SCAN+rVV10": 0.92, "optB88-vdW": 0.65, "RPBE": 0.63, "range": "0.29 eV, 38% of their mean size (0.27 eV without RPBE)", "signs": "agree"}, "clean": {"rev-vdW-DF2": 0.85, "r²SCAN+rVV10": 0.94, "optB88-vdW": 0.87, "RPBE": 1.0}}, "rise_of_the_top_from_the_clean_face_eV": {"rev-vdW-DF2": -0.52, "r²SCAN+rVV10": -0.88, "optB88-vdW": -0.43, "RPBE": -0.79, "range": "0.45 eV, 69% of their mean size (0.45 eV without RPBE)", "signs": "agree"}, "rates": {"about": "By transition-state theory, at kT/h over the highest in free energy of the top and the two sides, with no tunnelling, diffusion or count of equivalent paths. Where two fragments meet, a constant is per site, and is to be multiplied by both coverages. The adsorbate's atoms vibrate harmonically on a rigid slab, with imaginary modes and those under 50 cm⁻¹ raised to that, which understates the entropy of what is loosely bound. They leave out the layer's own vibrations and the entropy of its arrangements.", "°C": [200, 300, 400], "forward": {"rev-vdW-DF2_zero_point_change_to_the_top_eV": 0.0, "rev-vdW-DF2_prefactor_over_the_top_at_300_°C_per_s": "1.2e+12", "log10_rate_constant_per_s": {"rev-vdW-DF2": [3.9, 5.3, 6.3], "r²SCAN+rVV10": [3.1, 4.9, 6.2], "optB88-vdW": [3.6, 5.1, 6.1], "RPBE": [5.3, 6.5, 7.3], "range": [2.2, 1.6, 1.2], "range_without_RPBE": [0.8, 0.4, 0.2]}}, "backward": {"rev-vdW-DF2_zero_point_change_to_the_top_eV": 0.0, "rev-vdW-DF2_prefactor_over_the_top_at_300_°C_per_s": "1.3e+12", "log10_rate_constant_per_s": {"rev-vdW-DF2": [12.8, 12.7, 12.6], "r²SCAN+rVV10": [13.0, 13.1, 13.1], "optB88-vdW": [10.6, 10.8, 11.0], "RPBE": [12.0, 12.0, 12.0], "range": [2.4, 2.3, 2.1], "range_without_RPBE": [2.4, 2.3, 2.1]}}}, "in_rev-vdW-DF2": {"apart": {"MoBr*": "Mo to 1 Mo and 6 Si", "Mo*": "Mo to 1 Mo and 6 Si", "Br*": "Br to 1 Si"}, "along_the_path": {"before": {"eV_against_the_top_on_the_structures_mesh": -0.62, "parting_Mo1–Br2_Å": 2.46, "bonded": "Mo to 1 Mo and 6 Si"}, "top": {"eV_against_the_top_on_the_structures_mesh": 0.0, "parting_Mo1–Br2_Å": 3.57, "bonded": "Mo to 1 Mo and 6 Si; Br to 1 Si"}, "after": {"eV_against_the_top_on_the_structures_mesh": -0.08, "parting_Mo1–Br2_Å": 4.26, "bonded": "Mo to 1 Mo and 6 Si; Br to 1 Si"}}, "at_the_top": {"bonds_to_the_slab_Å": {"Mo1–Si(l)": [2.38, 2.42, 2.46, 2.49, 2.51], "Mo1–Si(s)": [2.5], "Mo1–Mo(s)": [3.2], "Br2–Si(l)": [2.31]}, "bader_charge_e": -0.54, "bader_charges_e": {"Mo1": 0.07, "Br2": -0.61}, "work_function_eV": {"the_layer_alone": 4.7, "with_it": 4.79}, "wavenumbers_cm-1": "28i 32 175 206 213 229", "structure_Å": "Mo1 0.00 0.00 2.14; Br2 -2.30 0.60 4.80; Mo(s) 1.67 0.06 -0.58; Si(s) -0.65 1.11 0.01; Si(l) 0.76 -1.93 0.89; Si(l) 1.20 1.98 1.57; Si(l) -1.84 -0.92 0.79; Si(l) 2.45 -0.33 1.90; Si(l) -1.92 1.51 2.71"}}, "notes": ["Where a top lies below the reactants or the products, the barrier is only the rise to the higher of those."], "doubts": ["Some of these results are doubtful; see the notes after them."], "notes_on_the_results": {"doubts": ["MoBr* moves distant atoms of the slab or the layer by up to 0.5 Å, so its energy may include a change of the face itself.", "Br* moves distant atoms of the slab or the layer by up to 0.51 Å, so its energy may include a change of the face itself.", "The top moves distant atoms of the slab or the layer by up to 0.91 Å, so its energy may include a change of the face itself."]}, "run_times": ["a search for a fragment's layers with the learned potential PET-MAD (104 atoms): 2,033 s on 16 vCPUs (AMD EPYC).", "anneals by molecular dynamics, and relaxations with a learned potential, and not DFT (92 atoms): 119 s on one shared H100.", "relaxations with a learned potential, and not DFT (92 atoms): 2 s on one shared H100.", "rev-vdW-DF2 relaxation of a slab in our DFT code, 5 runs (92 atoms): 88 to 107 s each on 16 vCPUs (AMD EPYC).", "rev-vdW-DF2 single point on a slab in our DFT code, with a search for lower electronic states, 4 runs (92 to 94 atoms): 17 to 721 s each on 16 vCPUs (AMD EPYC, Intel Xeon).", "a search for a fragment's poses with the learned potential PET-MAD (94 atoms): 287 s on 16 vCPUs (AMD EPYC).", "a search for a step's saddles with the learned potential PET-MAD (94 atoms): 1,943 s on 16 vCPUs (Intel Xeon).", "rev-vdW-DF2 search for a saddle and its ends in our DFT code, with the learned potential PET-MAD choosing the steps (94 atoms): 1,562 s on 16 vCPUs (AMD EPYC).", "r²SCAN+rVV10 single point on a slab in our DFT code, with a search for lower electronic states, 2 runs (92 to 94 atoms): 179 to 210 s each on 16 vCPUs (AMD EPYC, Intel Xeon).", "optB88-vdW single point on a slab in our DFT code, with a search for lower electronic states, 2 runs (92 to 94 atoms): 67 to 68 s each on 16 vCPUs (AMD EPYC, Intel Xeon).", "RPBE single point on a slab in our DFT code, with a search for lower electronic states, 2 runs (92 to 94 atoms): 42 to 129 s each on 16 vCPUs (AMD EPYC, Intel Xeon).", "rev-vdW-DF2 force constants of an adsorbate by finite differences in our DFT code (94 atoms): 243 s on 16 vCPUs (Intel Xeon)."]}